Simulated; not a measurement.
{"formula": "Y10Sn4C3", "space_group": "I4/mmm", "property": "orbital make-up of the electronic states", "method": {"name": "r²SCAN, with Löwdin's projections of the states", "program": "our DFT code", "known_error": "In our tests on 61 crystals, our DFT code and VASP agreed within 0.05 eV on a centre and 1 point on a share nine times in ten, but another choice of orbitals often changes a share by 10 to 60% of itself, and typically moves a centre by 0.1 eV, or by 0.3 for an early metal's d and 0.7 for a metal's p."}, "notes": ["Our DFT code projects the states on free atoms' orbitals, made orthogonal by Löwdin's method, and our own script averages over energy, so counts and shares are approximate.", "A shell's centre is the mean energy of the middle 80% of its filled states, over all its element's atoms, and its marks are the means around their 10% and 90% points. Its count includes its share of the bonds, so a formally empty shell has one too.", "Energies are from the Fermi level, and states are counted down to −17 eV. A shell may have gaps between its marks, so its centre is a mean and needn't be a level. Weight in a distant band can pull a mark far out, and the centre too.", "Densities of states are of both spins, and are converged to about 5%, except beside narrow peaks and in dips. Those at the Fermi level are averaged over about 0.1 eV, so beside a steep edge they take in its tail.", "The rest of the states lies in shells that aren't named, such as most elements' outer s, or in no orbital, as between the atoms. Most metals' empty p shells aren't projected on, so their neighbours' counts and shares take in part of that weight.", "The d shell of Y is wide enough to take in part of the neighbours' states, so its weight in the filled states and at the Fermi level can be too high.", "These states are calculated without spin–orbit coupling, which would split Sn 5p."], "structure": {"cell": {"a": 4.858, "c": 35.298}, "sites": [["Y", "4c", 0, 0.5, 0], ["Y", "4e", 0, 0, 0.0694], ["Y", "4e", 0, 0, 0.2102], ["Y", "8g", 0, 0.5, 0.1385], ["Sn", "4e", 0, 0, 0.2999], ["Sn", "4e", 0, 0, 0.4313], ["C", "2a", 0, 0, 0], ["C", "4e", 0, 0, 0.1398]], "relaxed_in": "r²SCAN", "starting_structure": "a calculated one from the Alexandria database"}, "values": {"filled_shells": {"Y 4d": {"electrons_per_atom": 1.9, "centre_eV": null, "lower_mark_eV": null, "upper_mark_eV": -0.8}, "Sn 5s": {"electrons_per_atom": 1.4, "centre_eV": -7.65, "lower_mark_eV": -8.1, "upper_mark_eV": -6.6}, "Sn 5p": {"electrons_per_atom": 3.3, "centre_eV": -2.27, "lower_mark_eV": -3.7, "upper_mark_eV": -1.4}, "C 2p": {"electrons_per_atom": 3.3, "centre_eV": -2.53, "lower_mark_eV": -3.9, "upper_mark_eV": -1.6}}, "states_at_the_fermi_level_per_eV_per_atom": 0.37, "mean_states_per_eV_per_atom_in_ranges_from_the_fermi_level": {"−1.5 to 0 eV": 0.26, "−0.3 to 0 eV": 0.29, "0 to 0.3 eV": 0.42, "0 to 1.5 eV": 0.75}, "shares_at_the_fermi_level_percent": {"Y 4d": 89, "Sn 5p": 4, "C 2p": 2, "the rest": 4}, "states_at_the_fermi_level_per_eV_per_atom_of_its_element": {"Y 4d": 0.56, "Sn 5s": 0.004, "Sn 5p": 0.069, "C 2p": 0.044}}, "ground_state": {"method": "r²SCAN", "program": "our DFT code", "energy_above_hull_meV_per_atom": 0, "magnetic_order": "none"}, "notes_on_the_results": {"notes": ["Part of Y 4d lies far down, among the s bands, which pull its lower mark down to −7.2 eV, and can pull its centre too, which comes out at −2.58 eV, so neither is given as a value.", "Within 1.5 eV of the Fermi level the density of states, per eV and atom and averaged over about 0.1 eV, is highest (1.58) at the upper end of that range. Within 1.5 eV of the Fermi level it is lowest (0.048) at −0.60 eV."]}, "run_times": {"this_property": ["Our DFT code, r²SCAN single point with density of states (17 atoms, 8×8×8 k-mesh, 14×14×14 k-mesh for the density of states): 79 s on 16 vCPUs (AMD EPYC)."]}}